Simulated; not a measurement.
{"formula": "CaMgMnO4F", "space_group": "C2/c", "property": "orbital make-up of the electronic states", "method": {"name": "r²SCAN+U (U = 1.7 eV on Mn), with Löwdin's projections of the states", "program": "our DFT code", "known_error": "In our tests on eleven compounds of Cr to Ni, VASP's U, which acts on other orbitals than our DFT code's, gave the d states 1 to 9 points more of the valence edge, in one made the lowest empty state another band's, and moved the d states' centre up by up to 0.4 eV and the anion's p down by up to 0.6 in the five where those were compared, while another choice of orbitals often changes a share by 10 to 60% of itself."}, "notes": ["Our DFT code projects the states on free atoms' orbitals, made orthogonal by Löwdin's method, and our own script averages over energy, so counts and shares are approximate.", "A shell's centre is the mean energy of the middle 80% of its filled states, over all its element's atoms, and its marks are the means around their 10% and 90% points. Its count includes its share of the bonds, so a formally empty shell has one too.", "What a shell has below the lowest energy that is counted, as in the 2s bands of N, O and F, is left out, so its count can be short.", "Energies are from the valence-band top, and states are counted down to −12 eV. A shell may have gaps between its marks, so its centre is a mean and needn't be a level. Weight in a distant band can pull a mark far out, and the centre too.", "The U lowers the filled states of the shell that it acts on and raises the empty ones, so these figures depend on its size.", "The shares of the highest filled and the lowest empty state are means over any states that are degenerate with them. Those within 0.3 eV can differ, since a flatter band nearby can outweigh that state.", "The rest of the states lies in shells that aren't named, such as most elements' outer s, or in no orbital, as between the atoms. Most metals' empty p shells aren't projected on, so their neighbours' counts and shares take in part of that weight.", "The empty d shell of Ca is projected on for the shares, and not for the counts.", "The d shell of Ca is wide enough to take in part of the neighbours' states, so its weight in the filled states can be too high.", "The remaining notes are on the crystal's structure and ground state.", "In our tests on oxides, the gap in r²SCAN with a U missed measured ones by 0.5 eV on average, and was about as often too wide as too narrow.", "r²SCAN+U can choose the wrong magnetic order, or give one to a crystal that really has none."], "caution": "The crystal's structure or ground state is in some doubt; see the notes after the results.", "values": {"filled_shells": {"Mn 3d": {"electrons_per_atom": 4.8, "centre_eV": -4.3, "lower_mark_eV": -5.7, "upper_mark_eV": -0.8}, "O 2p": {"electrons_per_atom": 5.0, "centre_eV": -2.89, "lower_mark_eV": -5.0, "upper_mark_eV": -1.1}, "F 2p": {"electrons_per_atom": 5.8, "centre_eV": -4.37, "lower_mark_eV": -5.6, "upper_mark_eV": -3.0}}, "shares_within_0.3_eV_of_the_valence_band_top_percent": {"O 2p": 63, "Mn 3d": 32, "Ca 3d": 1, "F 2p": 1, "the rest": 3}, "shares_within_0.3_eV_of_the_conduction_band_bottom_percent": {"Mn 3d": 52, "O 2p": 39, "Ca 3d": 2, "the rest": 7}, "shares_of_the_highest_filled_state_percent": {"O 2p": 65, "Mn 3d": 31, "Ca 3d": 2, "the rest": 2}, "shares_of_the_lowest_empty_state_percent": {"Mn 3d": 54, "O 2p": 36, "Ca 3d": 3, "the rest": 7}}, "structure": {"cell": {"a": 6.714, "b": 8.922, "c": 7.041, "beta": 113.38}, "sites": [["Ca", "4e", 0, 0.3329, 0.25], ["Mg", "4a", 0, 0, 0], ["Mn", "4e", 0, 0.6792, 0.25], ["O", "8f", 0.1142, 0.2156, 0.6189], ["O", "8f", 0.1774, 0.439, 0.9209], ["F", "4e", 0, 0.0807, 0.25]], "relaxed_in": "r²SCAN+U (U = 1.7 eV on Mn)", "starting_structure": "a calculated one from the Open Quantum Materials Database"}, "ground_state": {"method": "r²SCAN+U", "program": "our DFT code", "energy_above_hull_meV_per_atom": 91, "magnetic_order": "antiferromagnetic"}, "notes_on_the_results": {"notes": ["The remaining notes are on the crystal's structure and ground state.", "The electrons with a U may settle in several states, and this is the lowest that a search found in this cell."]}, "run_times": {"this_property": ["Our DFT code, r²SCAN+U single point with density of states, 2 runs (16 atoms, 100 k-points, 1,089-point k-mesh for the density of states, spin-polarised): 97 s to 1.9 min each on 16 vCPUs (AMD EPYC).", "Of these, the runs added for the analysis of the shells (methods run: r²SCAN+U) used 30 vCPU-minutes.", "Of these, the runs added for the analysis of the band edges (methods run: r²SCAN+U) used 26 vCPU-minutes.", "A calculation may also rest on runs that weren't added for it."]}}